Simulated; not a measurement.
{"formula": "K4ZnBi2", "space_group": "C222_1", "property": "piezoelectric response", "method": {"name": "r²SCAN+rVV10, from the Berry phases and stresses of strained cells, the Born charges and the vibrations at Γ, at 0 K, with the response to a field in r²SCAN", "program": "dft", "known_error": "In our tests of r²SCAN on three crystals like wurtzite, d₃₃ was 2 to 20% from the measured one, and a soft crystal's coefficients, or those whose electrons' and atoms' parts largely cancel, can be much further off."}, "notes": ["The coefficients are the independent ones of one domain, in Voigt's notation, with x along a and y in the plane of a and b. e is for a held strain, and d for a free crystal. Both change sign in the inverted crystal.", "The values leave out spin–orbit coupling.", "The remaining notes are on the crystal's structure and ground state.", "The ground state's two gaps alone don't show whether spin–orbit coupling has inverted the bands.", "Without spin–orbit coupling, the gap in r²SCAN+rVV10 of a compound of Pb, Bi or Po can be far wider than the real one, as it is in PbTe and Bi₂Te₃.", "With spin–orbit coupling a gap in r²SCAN+rVV10 is usually too narrow, unless the bands are inverted, so it needn't be nearer the real one than the gap without."], "caution": "Some of these results are doubtful; see the notes after them.", "structure": {"cell": {"a": 6.237, "b": 10.455, "c": 17.098}, "sites": [["K", "4a", 0.1148, 0, 0], ["K", "4b", 0, -0.0011, 0.25], ["K", "8c", 0.1035, 0.3352, 0.8954], ["Zn", "4b", 0, 0.3353, 0.25], ["Bi", "8c", 0.1127, 0.326, 0.107]], "relaxed_in": "r²SCAN+rVV10", "starting_structure": "a measured one from the Crystallography Open Database"}, "values": {"largest_longitudinal_e_C_per_m2": null, "largest_longitudinal_d_pC_per_N": null, "largest_shear_d_pC_per_N": null, "size_of_hydrostatic_d_pC_per_N": null, "largest_longitudinal_g_mV_m_per_N": null, "largest_thickness_coupling_k2_percent": null, "largest_shear_thickness_coupling_k2_percent": null, "largest_clamped_film_e31f_C_per_m2": null, "largest_harvesting_figure_GPa": null, "e_C_per_m2": null, "d_pC_per_N": null}, "ground_state": {"method": "r²SCAN+rVV10", "program": "dft", "energy_above_hull_meV_per_atom": 0, "magnetic_order": "none"}, "notes_on_the_results": {"notes": ["No reliable coefficients were found. With the atoms free, the lowest eigenvalue of the elastic constants, which counts a shear's constant twice, is −1.6 GPa. That rests on the vibration at 7 cm⁻¹, a small error in which would change it greatly, so the calculation can't tell whether the crystal is mechanically stable. The lowest eigenvalue belongs to the strain ε₆, with x along a and y in the plane of a and b. What the strained cells gave in r²SCAN+rVV10 follows. Those numbers are for a cell that is held in this shape, and don't count as results. Elastic constants, with the atoms free and no field: C₁₁ = 22.6, C₁₂ = 12.8, C₁₃ = 9.2, C₂₂ = 28.0, C₂₃ = 3.1, C₃₃ = 24.4, C₄₄ = 1.3, C₅₅ = 4.9 and C₆₆ = −0.8 GPa. Piezoelectric stress coefficients, with x along a and y in the plane of a and b: e₁₄ = −0.05, e₂₅ = −0.04 and e₃₆ = 0.42 C/m².", "The lowest vibration at Γ, at 7 cm⁻¹, is too near zero to tell whether the crystal would distort."]}, "run_times": {"this_property": ["r²SCAN+rVV10 finite-difference Γ-point phonons with their ground state, 2 runs (14 atoms): 4.1 min (42 k-points) and 9.6 min (192 k-points) on 16 vCPUs (Intel Xeon).", "r²SCAN DFPT permittivity and Born charges with their ground state (14 atoms, 42 k-points, 168-point k-mesh for the density and further k-points of its own for the field's response): 2.1 min on 16 vCPUs (AMD EPYC).", "r²SCAN+rVV10 single point with Berry-phase polarisation, 7 runs (14 atoms, 192 k-points): 59 s to 3.7 min each on 4 vCPUs, summing to 15 min.", "Together these used 5.2 vCPU-hours."]}}